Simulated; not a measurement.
{"fragment": "Ta(NH)Br4", "formula": "TaHNBr4", "face": "ε-TaN(10-11)", "about": "Part of a network of reactions for the thermal atomic layer deposition of TaN on itself. The slab was cut from the crystal at rev-vdW-DF2's lattice (a = 5.210, c = 2.913 Å), and is 9.2 Å thick, with its lowest 58% of atoms held and N outermost. In rev-vdW-DF2 it had the lowest surface energy of 12 endings with the film's own formula, of 4 low-index faces that aren't polar, each in its smallest cell. In rev-vdW-DF2's tests of this slab with Cl, CO and an adatom, a finer k-mesh than the energies' moved an energy of adsorption by up to 0.02 eV (0.7%), a wider cell (where the site was the same) by 0.006 eV (0.3%), and more held layers by 0.03 eV (1.1%), where the percentages are of those energies' mean size. Vibrations are taken on a rigid slab, so by the reduced mass the stretch of a bond to one of its N, other than H's, can be a quarter or more too low. The film is taken to be this form of the crystal, though it may grow in another, or be amorphous.", "method": "Plane-wave PAW DFT. rev-vdW-DF2 made the structures and vibrations, from starts that learned potentials proposed, and r²SCAN+rVV10, optB88-vdW and RPBE are single points on those structures. optB88-vdW is close kin to rev-vdW-DF2, so their agreement shows little, and RPBE has no dispersion, so it binds large fragments too weakly. A star marks what is adsorbed. Each fragment is alone in its cell on a clean face, where a film that grows is crowded and rough. Energies are electronic, with no zero-point energy unless they say so. The slab is Ta48N48, with its lowest 56 atoms held, in a cell of 1.12 nm² by 27.5 Å, with a dipole correction. Its k-mesh is 2×2 shifted for structures and 3×3 shifted for energies, which are extrapolated from a Gaussian smearing of 0.2 eV. Each energy had a search for lower electronic states. rev-vdW-DF2's also tested for a magnet, and the other methods have spin only where it found one. Free molecules and solids were relaxed in rev-vdW-DF2 too, in cells and meshes of their own, and each method has one cutoff for them and the slab. Atoms count as bonded within 1.22 times the sum of their covalent radii plus 0.1 Å, and hollows of different stacking aren't told apart. Wavenumbers are with the slab held still, so by the reduced mass the stretch of a bond to one of its atoms is too low, by up to about half where that atom is much the lighter.", "search": "The learned potential PET-MAD relaxed 112 starts, which were made by docking it at random sites. It then tried 96 changes to the lowest. Another learned potential relaxed 144 more starts. DFT relaxed 2 of the proposed structures.", "known_errors": ["Against 9 binding energies of H, O and small molecules on Ru, Rh and Ir, derived from measurements, the mean absolute error was 0.33 eV (29% of the mean size) in rev-vdW-DF2, 0.49 (43%) in r²SCAN+rVV10, 0.33 (29%) in optB88-vdW and 0.29 (25%) in RPBE. In rev-vdW-DF2, all of them were too strong. RPBE's error is mostly that of NH₃ and two alkanes, which it binds too weakly or not at all. In rev-vdW-DF2, 7 differences between them of over 0.2 eV (0.61 on average) were 25% off, and 100% had the right sign. So rev-vdW-DF2 missed our pass mark (0.2 eV and 25%, with differences under 50% off and 85% right in sign). Trends between faces are barely tested. No measured case had a halogen, a precursor or a large ligand, or was on Mo or a compound.", "In all 26 whole reactions that were checked against tabulated enthalpies (of metal halides, carbonyls and RuO₄), all four methods put the way from the gaseous precursor to the film too far uphill, by a mean 1.6 to 1.9 eV a molecule (47% to 57% of the mean size). Their spread doesn't show this error, and how it's shared among the steps is unknown.", "A random 75 early fragments were searched again, about three times as hard and from another seed. In rev-vdW-DF2 that found a state over 0.1 eV lower (3% of a mean formation energy) in 6 of them, by at most 0.8 eV. The larger ones among them had had about 50 to 65 starts on PET-MAD, where later ones have 112."], "first_starts_that_became_something_else_on_PET-MAD": {"Ta(NH)Br2* + 2 Br*": 51, "Ta(NH)Br3* + Br*": 41, "Ta(NH)Br* + 3 Br*": 4}, "formation_energy_eV": {"reaction": "Ta(solid) + 4 HBr(g) + NH3(g) → Ta(NH)Br4* + 3 H2(g)", "rev-vdW-DF2": -8.83, "r²SCAN+rVV10": -9.51, "optB88-vdW": -9.3, "RPBE": -6.55, "range": "2.96 eV, 35% of their mean size (0.68 eV without RPBE)", "signs": "agree"}, "in_rev-vdW-DF2": {"bonded": "Ta to 1 N and 2 Ta; Br to 1 Ta (×2); Br to 2 Ta; N to 2 Ta", "bonds_to_the_slab_Å": {"Ta1–N(s)": [2.01], "Ta1–Ta(s)": [2.85, 3.0], "Br3–Ta(s)": [2.66], "Br4–Ta(s)": [2.69], "Br5–Ta(s)": [2.6, 3.27], "N6–Ta(s)": [2.19, 2.24]}, "own_bonds_Å": {"Ta1–Br2": 2.5, "Ta1–Br3": 2.77, "Ta1–Br4": 2.85, "Ta1–Br5": 2.98, "Ta1–N6": 2.0, "N6–H7": 1.03}, "bader_charge_e": -1.24, "bader_charges_e": {"Ta1": 1.93, "Br2": -0.53, "Br3": -0.52, "Br4": -0.54, "Br5": -0.55, "N6": -1.41, "H7": 0.37}, "work_function_eV": {"clean": 4.28, "with_it": 5.0}, "d_band_centre_of_the_bonded_atoms_when_clean_eV": 0.88, "largest_move_of_a_slab_atom_Å": 0.18, "wavenumbers_cm-1": "36 45 56 61 72 77 91 94 102 111 141 159 164 170 248 360 422 618 662 786 3309", "poses_and_their_eV_above_it_on_the_structures_mesh": [["Ta to 1 N and 2 Ta; Br to 1 Ta (×2); Br to 2 Ta; N to 2 Ta", 0.0], ["Ta to 4 Ta; Br to 1 Ta (×2); N to 2 Ta", 0.88]], "structure_Å": "Ta1 0.00 0.00 1.65; Br2 0.32 0.26 4.11; Br3 -2.59 0.85 2.11; Br4 2.12 -1.89 1.92; Br5 2.45 1.71 1.69; N6 -1.09 -1.38 0.68; H7 -1.69 -1.96 1.28; Ta(s) 1.19 0.20 -0.93; Ta(s) -2.13 0.25 -0.45; N(s) -0.32 1.24 0.09; Ta(s) 3.29 -2.34 -0.46; Ta(s) 3.36 2.81 -0.49; Ta(s) -0.73 -2.42 -1.21"}, "run_times": ["a search for a fragment's poses with the learned potential PET-MAD (103 atoms): 1,155 s on 16 vCPUs (AMD EPYC).", "relaxations with a learned potential, and not DFT (103 atoms): 51 s on one shared H100.", "rev-vdW-DF2 relaxation of a slab, 3 runs (96 to 103 atoms): 72 to 449 s each on 16 vCPUs (AMD EPYC, Intel Xeon).", "rev-vdW-DF2 single point on a slab, with a search for lower electronic states, 3 runs (96 to 103 atoms): 88 to 713 s each on 16 vCPUs (AMD EPYC, Intel Xeon).", "r²SCAN+rVV10 single point on a slab, with a search for lower electronic states, 2 runs (96 to 103 atoms): 280 to 825 s each on 16 vCPUs (AMD EPYC, Intel Xeon).", "optB88-vdW single point on a slab, with a search for lower electronic states, 2 runs (96 to 103 atoms): 127 to 134 s each on 16 vCPUs (AMD EPYC, Intel Xeon).", "RPBE single point on a slab, with a search for lower electronic states, 2 runs (96 to 103 atoms): 103 to 110 s each on 16 vCPUs (AMD EPYC, Intel Xeon).", "rev-vdW-DF2 force constants of an adsorbate by finite differences in the DFT code, 2 runs (103 atoms): 725 to 1,567 s each on 16 vCPUs (Intel Xeon)."]}